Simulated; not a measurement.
{"formula": "Y2MgMnC", "space_group": "P4/mmm", "property": "electric field gradients and quadrupole couplings", "method": {"name": "r²SCAN", "program": "dft", "known_error": "In our tests on 74 crystals, none a known magnet or with a U, 83 quadrupole couplings lay typically 10% from the measured ones, but small ones can be far off, and in four salts with nearly degenerate d orbitals Fe's Mössbauer splittings were mostly 1.6 to 3 times too large."}, "notes": ["The gradients are for atoms at rest. Vzz is the tensor's principal value of largest size. A coupling is the size of eQVzz/h, for the isotope's tabulated quadrupole moment Q (Stone, IAEA, INDC(NDS)-0833, 2021).", "The gradients are those of the magnetic state, whose order, uneven filling of the orbitals or slight distortion can give a site a gradient or an asymmetry that the structure's symmetry forbids. Where it makes a site's atoms differ, the largest is given. An NQR line leaves out the hyperfine field of that order, which would split it.", "The remaining notes are on the crystal's structure and ground state.", "r²SCAN can give a metal moments that are too large, or that the real one lacks, and can choose the wrong order."], "caution": "Some of these results are doubtful; see the notes after them.", "values": {"sites": {"Y": {"Vzz_1e21_V_per_m2": -15.8, "asymmetry": 0.34}, "Mg": {"Vzz_1e21_V_per_m2": -0.41, "asymmetry": 0.0, "isotope": "25Mg", "quadrupole_coupling_size_MHz": 1.97, "highest_NQR_line_MHz": 0.591}, "Mn": {"Vzz_1e21_V_per_m2": -16.3, "asymmetry": 0.0, "Vzz_axis": "along c (towards a neighbouring C)", "isotope": "55Mn", "quadrupole_coupling_size_MHz": 130, "highest_NQR_line_MHz": 39.0}, "C": {"Vzz_1e21_V_per_m2": -1.31, "asymmetry": 0.0}}}, "structure": {"cell": {"a": 5.06, "c": 3.968}, "sites": [["Y", "2e", 0, 0.5, 0.5], ["Mg", "1a", 0, 0, 0], ["Mn", "1c", 0.5, 0.5, 0], ["C", "1d", 0.5, 0.5, 0.5]], "relaxed_in": "r²SCAN", "starting_structure": "a calculated one from the Alexandria database"}, "ground_state": {"method": "r²SCAN", "program": "dft", "energy_above_hull_meV_per_atom": 5, "magnetic_order": "antiferromagnetic"}, "notes_on_the_results": {"notes": ["By Löwdin's projections, Mn's d orbitals hold 5.52 electrons, and dxy + dx²−y² − (dxz + dyz)/2 − dz² is −0.14, with z along the axis of Vzz. These counts move charge from anions to cations, so they compare only between sites with like neighbours, and to about 0.03 electron. A positive imbalance makes Vzz more positive, but uneven p orbitals, which aren't counted, often outweigh it.", "At Y, Mg and C, a coarser mesh of k-points may change the gradient by up to a quarter, or by 0.04 × 10²¹ V/m² where it is small."]}, "run_times": {"this_property": ["r²SCAN single point with electric field gradients, 2 runs (10 atoms, spin-polarised): 13 s (1,944 k-points) and 17 s (10×10×10 k-mesh) on 16 vCPUs (AMD EPYC).", "r²SCAN single point (10 atoms, 8×8×8 k-mesh, spin-polarised): 15 s on 16 vCPUs (AMD EPYC).", "Together these used 12 vCPU-minutes."]}}